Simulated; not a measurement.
{"formula": "MnRh6Sn", "space_group": "P4/mmm", "property": "magnetic moments under pressure", "method": {"name": "r²SCAN, from cells of slightly less and more volume with the shape and atoms relaxed, at 0 K", "program": "dft", "known_error": "In our tests of r²SCAN on three strongly magnetic metals, the net moment's fall with pressure was within 12% of the measured one in two of them, but three times too small in YFe₂, and in 29 crystals whose d ln m/d ln V was 1 or more, another meta-GGA found no magnetic order in half, and typically differed by a factor of two in the rest."}, "notes": ["The values leave out spin–orbit coupling.", "The remaining notes are on the crystal's structure and ground state.", "r²SCAN can give a metal moments that are too large, or that the real one lacks, and can choose the wrong order."], "values": {"log_moment_slope_with_log_volume": 0.83, "hydrostatic_bulk_modulus_GPa": 222}, "structure": {"cell": {"a": 3.872, "c": 7.674}, "sites": [["Mn", "1a", 0, 0, 0], ["Rh", "1c", 0.5, 0.5, 0], ["Rh", "1d", 0.5, 0.5, 0.5], ["Rh", "4i", 0, 0.5, 0.2394], ["Sn", "1b", 0, 0, 0.5]], "relaxed_in": "r²SCAN", "starting_structure": "a calculated one from the Alexandria database"}, "ground_state": {"method": "r²SCAN", "program": "dft", "energy_above_hull_meV_per_atom": 65, "magnetic_order": "antiferromagnetic"}, "notes_on_the_results": {"notes": ["With 2% less and more volume (steps of 0.02 in ln V), and the shape and atoms relaxed, in the same magnetic order, the pressure changes by +4.67 and −4.22 GPa, which is a bulk modulus of 222 GPa. Each 1% of volume changes a by 0.34% and c by 0.32%.", "The integral of the spin density's size, which is 0.56 μB per atom, changes by −1.71% when squeezed and by +1.62% when stretched, so d ln m/d ln V is 0.83."]}, "run_times": {"this_property": ["r²SCAN relaxation in a fixed cell, 6 runs (16 atoms, 400 k-points, spin-polarised): from 28 s (1 step) to 81 s (3 steps) on 16 vCPUs, summing to 5.0 min."]}}